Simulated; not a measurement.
{"property": "migration barrier of a dopant or an impurity", "host": "WS2", "host_structure": "bulk 2H", "guest": "La", "defect": "interstitial La", "charge": 3, "unpaired_electrons": 0, "choice_of_charge": "Only this charge was tried. It needn't be the stable one at a given Fermi level.", "definition": "The highest point of the lowest path that was found on which the guest can travel without end in at least one direction, counted from the defect's lowest form (a form is a relaxed local minimum), at a fixed charge and spin. As for diffusion in equilibrium, the path needn't pass through that form, though a guest that starts there has to get out of it first. The guest may take a host atom's site while that atom stays beside it (within 3.3 Å for the lowest form, unless the path has a lower one, and about 4.7 Å on the way, or 0.3 Å more in the larger cell). It leaves out the energy to form the defect, and any trapping at others.", "method": "Plane-wave PAW DFT in our DFT code, on the host's measured lattice (Schutte et al., 1987, doi:10.1016/0022-4596(87)90057-0), with the supercell fixed and all atoms free, but for one far atom in each layer, whose two coordinates along the layer were fixed to keep the layers in register. Forms were relaxed from many starts and joined by climbing-image elastic bands, in r²SCAN at 420 eV, in 72 sites with one mean-value k-point. The search then went on from its low forms and hops in 192 sites with one mean-value k-point. In all it took 55 relaxations and 22 bands in r²SCAN. r²SCAN's barrier is from single points on the deciding structures, at 520 eV with 2×2×2 k-points. HSE06's adds to each of those the change from r²SCAN to HSE06 in the 72-site cell, where both relaxed the forms and the bands. HSE06 had no search of its own. The barrier has no spin polarisation. Single points at 420 eV, with the searches' k-points, then tested the lowest form and the highest saddle against r²SCAN's triplet and, if that lay under 2.5 eV above, against a start with opposite spins. Warnings about magnetism can come from those. A charged cell has a uniform background, and no correction, which would nearly cancel in a barrier. There is no zero-point, thermal, spin–orbit or added dispersion term.", "known_errors": "Against measured barriers of interstitials, r²SCAN missed 13 in covalent semiconductors, mostly silicon, by 0.11 eV on average (at worst 0.75 too low); 5 of H, Li and He in TiO₂, SnO₂ and In₂O₃ by 0.42 eV on average (at worst 1.15 too low); and 10 loosely measured ones, most in nitrides, by 0.43 eV on average (at worst 1.15 too low). HSE06 did about as well. None was of a halogen or in HfO₂, ZrO₂ or Al₂O₃, and a measured barrier can include trapping or be along a harder direction. The search can miss a lower form or path. A second one, with other random starts and twice the effort, moved 3 of 97 barriers by over 0.1 eV. VASP, on the same structures, came within 0.02 eV of 18 r²SCAN barriers of closed-shell defects in hosts with a gap, on average, and 0.11 at worst.", "doubts": ["Some of these results are doubtful; see the notes after them."], "migration_barrier_eV": {"r2SCAN": 1.82, "HSE06": 1.87}, "r2SCAN_barrier_is_for_travel": "within the (0 0 1) plane", "directions": {"about": "These are r²SCAN's as relaxed, and those by extent count from form A. Directions and planes are in the conventional cell, and stand for their equivalents, which together may span more dimensions than one path does. All but the lowest had a lighter search, and so are upper bounds.", "r2SCAN_barriers_by_extent_of_travel_eV": {"within the (0 0 1) plane": 1.83}}, "path": {"about": "Structures and energies here are r²SCAN's as relaxed, before the final single points, and energies count from form A. A letter stands for all of a form's copies by symmetry, and a hop may be taken either way. Up to five of the lowest forms are listed, with those on the path. Other atoms than those named may lie well off their sites.", "forms": {"A": {"r2SCAN_energy_eV": 0.0, "is": "La between the sites. Nearest to the guest are 6 S at 2.66 Å."}}, "hops": [{"hop": 1, "between": ["A", "A"], "largest_moves": "La by 3.1 Å", "r2SCAN_energies_along_it_eV": [0.0, 0.21, 0.83, 1.83, 1.21, 0.53, 0.07, 0.0], "is_the_highest": true}], "a_sequence_of_hops_that_repeats": [1], "at_the_highest_saddle": "Nearest to the guest are 2 S at 2.50 Å and 4 S at 2.91 Å."}, "r2SCAN_as_relaxed_by_sites_in_the_supercell_eV": {"72": 2.26, "192": 1.83, "72, for the larger cell's form and saddle": 2.26}, "structures": {"about": "The cells are the host's measured ones. The atoms are those within 4.5 Å of the guest, in Å from it, as r²SCAN relaxed them. The saddle needn't lie beside the lowest form.", "space_group": "P6_3/mmc (194)", "conventional_cell_ang": [[3.153, 0.0, 0.0], [-1.577, 2.731, 0.0], [0.0, 0.0, 12.323]], "supercell_ang": [[12.612, 0.0, 0.0], [-6.306, 10.922, 0.0], [0.0, 0.0, 24.646]], "lowest_form": ["La 0.00 0.00 0.00", "S 0.00 -1.96 -1.79", "S -1.69 0.98 -1.79", "S 1.70 -0.98 1.79", "S 0.00 1.96 1.79", "S -1.70 -0.98 1.80", "S 1.70 0.98 -1.80", "W -1.59 -0.92 -3.28", "W 0.00 -1.84 3.28", "W -1.59 0.92 3.28", "W 1.59 -0.92 -3.28", "W 1.59 0.92 3.28", "W 0.00 1.84 -3.28", "S -3.15 -1.82 -1.67", "S 0.00 -3.64 1.67", "S -3.15 1.82 1.67", "S 3.15 1.82 1.67", "S 3.15 -1.82 -1.67", "S 0.00 3.64 -1.67"], "highest_saddle": ["La 0.00 0.00 0.00", "S -1.08 -0.62 -2.17", "S 1.08 0.62 2.17", "S 0.70 2.20 -1.76", "S 2.26 -0.49 -1.76", "S -0.70 -2.20 1.76", "S -2.26 0.49 1.76", "W 0.69 0.40 -3.39", "W -0.69 -0.40 3.39", "S -2.43 2.17 -1.76", "S -0.67 3.19 1.76", "S 0.67 -3.19 -1.76", "S 2.43 -2.17 1.76", "W -0.89 -2.44 -3.49", "W 0.89 2.44 3.49", "W -2.56 0.45 -3.49", "W 2.56 -0.45 3.49", "S 2.43 3.23 1.79", "S -2.43 -3.23 -1.79", "S -4.01 -0.49 -1.79", "S 4.01 0.49 1.79"]}, "notes_on_the_results": {"doubts": ["r²SCAN's barrier changed by -0.44 eV from the smaller supercell to the larger, so it may not be converged in the cell's size. The larger has twice as many layers but is only 15% wider, so the guest is hardly more dilute along them."]}, "warnings_in_any_run_including_those_set_aside": {"cutoff_below_recommended": "The cutoff of 420 eV is below the recommended 500 eV.", "neb_end_point": "The last end point has a residual force of 0.126 eV/Å, so the barrier from this end point is underestimated.", "barrier_in_doubt": "The path is highest at an end point, so it has no barrier, to the accuracy of force_tolerance.", "neb_electronic_states": "The barrier may be based on energies from two different electronic states.", "lost_moment": "An atom or the cell lost its initial magnetic moment."}, "run_times": ["a first look at one charge, with several r²SCAN relaxations side by side, in our DFT code (73 atoms): 282 s on 16 vCPUs (AMD EPYC).", "a stretch of the search, which is many r²SCAN relaxations and elastic bands, in our DFT code, 2 runs (73 to 193 atoms): 5,054 to 5,483 s each on 16 vCPUs (AMD EPYC).", "r²SCAN single point, in our DFT code, 2 runs (73 atoms): 24 to 25 s each on 16 vCPUs (AMD EPYC).", "r²SCAN single point, at the higher cutoff and on the finer mesh, in our DFT code, 2 runs (193 atoms): 267 to 269 s each on 16 vCPUs (AMD EPYC).", "relaxations in r²SCAN and then in HSE06, in our DFT code (73 atoms): 67 s on 16 vCPUs (AMD EPYC).", "elastic bands in r²SCAN and then in HSE06, with their ends' relaxations, in our DFT code (73 atoms): 375 s on 16 vCPUs (AMD EPYC).", "HSE06 single point, in our DFT code (73 atoms): 75 s on 16 vCPUs (AMD EPYC).", "r²SCAN single points that test a closed shell against spin-polarised states, in our DFT code (193 atoms): 764 s on 16 vCPUs (AMD EPYC).", "r²SCAN and HSE06 single points that test a closed shell against spin-polarised states, in our DFT code, 2 runs (73 atoms): 383 to 537 s each on 16 vCPUs (AMD EPYC)."]}